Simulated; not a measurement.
{"series": "Guests making the same hops into vacancies of amorphous Ta₃₆Si₁₄N₅₀, in which only the guest changes", "guest": "Au", "host": "amorphous Ta₃₆Si₁₄N₅₀", "what": "One Au atom on a site of Ta, hopping into a vacancy of that site's element beside it. A real glass needn't diffuse by vacancies, which can close up, above all when it's warm.", "method": "Plane-wave PAW DFT in our DFT code, in neutral cells at the host's own lattice, with a Gaussian smearing of 0.1 eV and no vibrational terms. r²SCAN relaxed the atoms to about 0.025 eV/Å, and ran climbing-image elastic bands to 0.06, at the one k-point (¼, ¼, ¼) and without the program's default test that a top has only one unstable direction. Its energies are single points with a search for lower electronic states, on a shifted 2×2×2 mesh, with a smooth cutoff centred on 510 eV, and are extrapolated to no smearing. PBEsol and RPBE have the same structures, scaled to the host's volume in that functional, with no relaxation or search of their own, so a very low barrier can come out negative. They start from r²SCAN's state, or for a foreign guest from V to Ni afresh, with a moment on it.", "search": "The learned potential PET-MAD-S 1.6 tried 24 random vacancies, each with up to three of its nearest like atoms. 20 stayed open at both ends of a hop with a barrier, and each took its easiest such hop. r²SCAN ran 12 of them for the host's own atom, and these are among those that it confirmed. So they aren't a fair sample of all its sites, and probably favour that atom over a guest. A guest starts from that atom's band. The potential also relaxed three bowed paths for it, and r²SCAN ran the lowest that went another way, if that was about as low. Other neighbours' hops, and the vacancy's way back round the guest, weren't tried.", "definitions": "The substitution energy is that of exchanging a host atom for the guest, with both elements as reservoirs. It and the binding count from any lower state to which the host relaxed once its atom was put back (host_settled_by_eV). A vacancy's formation energy is against its own element too. The binding is positive where the guest makes the vacancy cheaper to form. The barrier is the path's top over its start. The activation over the host's own atom is the guest's barrier, less that atom's on the same hop and less the binding. An element's reference is its crystal, relaxed in each functional: face-centred cubic Au; body-centred cubic Ta. A rate is (kT/h) exp(−barrier/kT), with that prefactor assumed, for a guest that is already at the start. It ignores the hop back, and so is no rate of diffusion. Neighbours lie within 0.45 Å of the sum of the two covalent radii. Charges and volumes are Bader's, and are null where the program warned of unstable basins at or beside the guest, and for Be, whose charges proved erratic. Moments are Hirshfeld's, and in a host that is otherwise no magnet a small one on the cell alone may be an artefact. atoms_near lists those within 3.6 Å of the guest, by their x, y and z from it in Å. band is at the one k-point, and gives each image's distance of the guest from its start in Å, and its energy in eV. Of the other bands, an unfinished one was usually stopped as too high, so its top is no saddle, and one to no well ends under 0.05 eV below its top. band's_warnings are the program's own codes. estimated_change_at_a_relaxed_volume_eV comes from the pressures and the bulk modulus, and isn't included in any value.", "lab_check": "This sort of host hasn't been checked. In metallic glasses, changes between guests in the main method's mean activation over the host's own atom missed those in measured activation energies of diffusion by 105% of their size.", "known_errors": "Sites differ, and one guest's barriers in one host scatter by a median 60% of their mean. A missed path leaves a barrier too high. Twice as many bowed paths from another seed moved 48 barriers by a mean of 0.000 eV (0.0% of their mean size). Going from the one k-point to the mesh moved 1309 barriers of voids and vacancies by a mean of 0.05 eV (5% of their mean size), and a 3×3×3 mesh then moved 16 voids' barriers by a mean of 0.02 eV (1% of their mean size). VASP's r²SCAN, on the same structures, differed from 23 barriers by a mean of 0.005 eV (0.5% of their mean size). The test of a top's order left 13 voids' barriers unchanged, 12 of them in metallic glasses. Three more, in trial cells of nitrides, gave no comparison, as the repeat found a lower start. No larger cell was tried.", "the_host": {"cells": "3 periodic cells with no surface, chosen from four or five for a low energy and no strong Bragg peak, though so small a cell can be partly ordered or demixed. Learned potentials quenched them from the melt (NEP89, under 1 GPa, at about 500 K/ps; PET-MAD-S 1.6 at about 200 K/ps), with springs to keep hot anions from pairing. The learned PET-MAD-S 1.6 annealed each briefly and kept whichever of 320 or more local disturbances, swaps of unlike atoms among them, lowered it, and r²SCAN relaxed it to about zero stress. Such a glass can still settle further, and a deposited film can be more porous, less pure or crystalline.", "atoms_in_a_cell": {"N": 56, "Si": 16, "Ta": 40}, "in_r²SCAN_without_spin": {"density_g_cm3": 10.23, "one_cell's_rough_bulk_modulus_GPa": 190, "states_at_the_Fermi_level_per_eV_and_atom": 0.2}}, "over_the_hops": {"on_Ta_sites": {"substitution_energy_eV": {"count": 1, "mean": {"r²SCAN": 2.77, "PBEsol": 2.82, "RPBE": 2.64}, "methods'_agreement_beyond_0.05_eV": {"on_each_member's_sign": {"agree": 1, "disagree": 0}}}, "binding_to_the_vacancy_eV": null, "barrier_eV": {"count": 1, "mean": {"r²SCAN": 0.47, "PBEsol": 0.41, "RPBE": 0.42}, "methods'_agreement_beyond_0.05_eV": {"on_each_member's_sign": {"agree": 1, "disagree": 0}}}, "activation_over_the_host's_own_atom_eV": null}}, "hops": [{"hop": 1, "cell": 2, "between_sites_of": "Ta", "no_binding": "The guest's places with and without the vacancy are 1.5 Å apart, so the difference between two sites might count as binding.", "doubts": ["At the start, the guest lies over 1 Å from its place in the hop of the host's own atom.", "Some of these results are doubtful; see the notes after them."], "barrier_eV": {"r²SCAN": 0.47, "PBEsol": 0.41, "RPBE": 0.42}, "end_over_start_eV": {"r²SCAN": 0.38, "PBEsol": 0.31, "RPBE": 0.33}, "substitution_energy_eV": {"r²SCAN": 2.77, "PBEsol": 2.82, "RPBE": 2.64}, "barrier_of_the_host's_own_atom_eV": {"r²SCAN": 1.01, "PBEsol": 0.99, "RPBE": 1.01}, "vacancy's_formation_energy_with_no_guest_eV": {"r²SCAN": 2.25, "PBEsol": 2.56, "RPBE": 1.8}, "log10_of_the_hop's_rate_per_s": {"100 °C": {"r²SCAN": 6.5, "PBEsol": 7.4, "RPBE": 7.2, "spread": 0.9}, "400 °C": {"r²SCAN": 9.6, "PBEsol": 10.1, "RPBE": 10.0, "spread": 0.5}}, "host_settled_by_eV": {"r²SCAN": 0.38}, "in_r²SCAN": {"with_no_vacancy": {"distance_from_the_site_Å": 0.2, "neighbours": {"N": {"count": 4, "shortest_Å": 2.11, "mean_Å": 2.26}, "Ta": {"count": 8, "shortest_Å": 2.69, "mean_Å": 3.13}}, "charge_e": 0.14, "volume_Å³": 17.2, "moment_μB": 0.0}, "at_the_start": {"neighbours": {"N": {"count": 2, "shortest_Å": 2.06, "mean_Å": 2.08}, "Ta": {"count": 3, "shortest_Å": 2.89, "mean_Å": 2.99}}, "charge_e": 0.31, "volume_Å³": 20.4, "moment_μB": 0.0, "atoms_near": "N -1.45 1.26 0.76; N 1.48 -1.48 -0.20; N -0.82 -2.53 0.66; N 1.86 0.73 1.88; N -1.32 -1.20 -2.22; Ta 2.06 2.00 -0.29; Si 0.53 -2.87 -0.35; Ta 2.87 -0.45 0.54; Ta -3.06 0.62 -0.21; N 0.41 3.12 -0.01; Si -1.31 2.93 0.18; N -0.56 -0.02 3.29; N -0.71 1.66 -2.98; Si 0.88 0.85 3.32"}, "at_the_top": {"neighbours": {"N": {"count": 3, "shortest_Å": 2.07, "mean_Å": 2.21}, "Si": {"count": 1, "shortest_Å": 2.86, "mean_Å": 2.86}, "Ta": {"count": 4, "shortest_Å": 2.83, "mean_Å": 3.11}}, "charge_e": 0.29, "volume_Å³": 20.5, "moment_μB": 0.0, "atoms_near": "N -1.01 1.74 0.49; N -0.29 -2.24 0.24; N 1.94 -1.09 -0.49; Ta -2.57 1.03 -0.57; N -0.77 -0.85 -2.62; Si 1.10 -2.53 -0.74; N 2.32 1.15 1.40; N -0.03 0.36 2.93; Ta -1.88 0.74 2.30; Ta -2.32 -2.08 0.61; Ta 3.37 -0.11 0.13; Si -0.78 3.34 -0.22; Si 1.41 1.24 2.90; N -2.01 -1.34 2.57; N 0.92 3.42 -0.47; Ta 2.60 2.39 -0.68"}, "moving_most_across_the_top": "the guest", "at_the_end": {"neighbours": {"N": {"count": 3, "shortest_Å": 2.06, "mean_Å": 2.2}, "Si": {"count": 1, "shortest_Å": 2.88, "mean_Å": 2.88}, "Ta": {"count": 3, "shortest_Å": 2.77, "mean_Å": 2.84}}, "charge_e": 0.27, "volume_Å³": 19.8, "moment_μB": 0.0}, "jump_Å": 1.12, "neighbours_left_behind": 2, "other_atoms_that_moved_over_1_Å": [], "band": [[0.0, 0.0], [0.1, 0.02], [0.3, 0.1], [0.4, 0.23], [0.6, 0.36], [0.8, 0.42], [0.9, 0.38], [1.0, 0.33], [1.1, 0.31]], "other_bands'_tops_eV": ["0.42"], "moved_with_spin": false, "rise_in_the_cell's_pressure_from_start_to_top_GPa": 0.17, "estimated_change_at_a_relaxed_volume_eV": {"barrier": -0.01}}, "notes_on_the_results": {"doubts": ["The host settled by 0.4 eV around this guest, so its cell is no longer quite the one that other guests met.", "At the end, a host atom lies over 1 Å from its place in the hop of the host's own atom."]}}], "run_times": ["r²SCAN relaxations and elastic bands in our DFT code, for a hop into a vacancy (111 atoms): 35 s on one H200.", "searches for lower electronic states, and single points in r²SCAN, PBEsol and RPBE, in our DFT code, 3 runs (111 to 112 atoms): 42 to 115 s each on one H200.", "a search for paths on the learned potential PET-MAD-S 1.6 (111 atoms): 862 s on 4 vCPUs (AMD EPYC).", "r²SCAN relaxations and elastic bands in our DFT code, for a hop into a vacancy (111 atoms): 915 s on 16 vCPUs (AMD EPYC).", "searches for lower electronic states, and single points in r²SCAN, PBEsol and RPBE, in our DFT code, 3 runs (111 to 112 atoms): 1,900 to 3,797 s each on 16 vCPUs (AMD EPYC 9755, Intel Xeon, Intel Xeon 6975P-C).", "r²SCAN relaxations in our DFT code, of a guest on the host's site (112 atoms): 439 s on 8 vCPUs (Intel Xeon).", "r²SCAN relaxation of an element's crystal in our DFT code, 2 runs (1 atoms): 7 to 11 s each on 8 vCPUs (AMD EPYC).", "PBEsol relaxation of an element's crystal in our DFT code, 2 runs (1 atoms): 7 to 8 s each on 8 vCPUs (AMD EPYC).", "RPBE relaxation of an element's crystal in our DFT code, 2 runs (1 atoms): 7 to 9 s each on 8 vCPUs (AMD EPYC).", "searches for lower electronic states, and single points in r²SCAN, PBEsol and RPBE, in our DFT code (112 atoms): 43 s on one H100."]}